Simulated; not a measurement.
{"series": "N₂ through sheets with no defect", "what_changes": "the sheet", "about": "These values are gathered from the members' own records, and the series may have further members that aren't given here. A pair of members is compared in the methods that have both. The methods disagree on it if two put it in opposite orders, each by more than any stated margin, and it's otherwise too close to tell if one is within that margin. Signs are counted likewise. A percentage is null where the mean size is within the margin. Agreement between methods doesn't show that they're right.", "quantities": [{"quantity": "the highest saddle on the lowest way through that was found, over the free gas and the empty sheet (negative where it's no barrier to a molecule that comes from the gas), in eV", "methods_and_checks": ["Plane-wave PAW DFT in VASP 6.6.1, on a neutral, free-standing sheet. r²SCAN+rVV10 (in TaS₂ and NbS₂, rev-vdW-DF2) relaxed the minima and paths, which the learned potential PET-MAD-S 1.6 proposed, and the other functionals are single points at its structures. Energies are static, with no zero-point terms. This kind missed four of its five marks against measurements, in r²SCAN+rVV10, one of them only for want of two rates. The barriers out of bilayer silica's cage for Ar, Kr and Xe are 1% under, 11% over and 22% over those that we infer from release temperatures on Ru (Zhong et al., Adv. Funct. Mater. 29, 1806583), so their rise from Ar to Xe is 57% too steep. Ten wells on graphene are 19% deeper in all than values scaled from graphite's, and neon's twice as deep. Three wells' heights are within 4%. Of twelve measured limits on rates through perfect sheets, ten are met, and for two we have no rate. We found no measured barrier for a known vacancy, boundary or hole, so those are unchecked. The search can miss a lower path or minimum. Eight random cases were searched again, harder and from another seed: seven gave the same within 2 meV, and one a top 16% higher. In cells 1.8 times as large, three cases on graphene and h-BN had tops and wells within 7%. The other functionals are at the main one's lattice constant, so part of their spread is strain. In graphene and h-BN, RPBE gains about 0.8 eV for each Å by which the sheet's bonds lengthen in all, which can be most of a low barrier, and rev-vdW-DF2 a third of that. On the chalcogenides that turns the relaxations' noise into up to 0.01 eV, or all of helium's well. "], "members": [{"member": "graphene", "note": "The gas bonds to the opening on its way, so it may stay there, and block it or react further, instead of passing. The search met a minimum in which the gas has bonded to the sheet, 6.57 eV over the free gas in r²SCAN+rVV10, which includes any change in the sheet's own form.", "r²SCAN+rVV10": 7.74, "HSE06+D3(BJ)": 7.89, "rev-vdW-DF2": 7.26, "RPBE+D3(0)": 7.67}, {"member": "hexagonal bilayer SiO₂", "r²SCAN+rVV10": 0.68, "HSE06+D3(BJ)": 0.83, "rev-vdW-DF2": 0.8, "RPBE+D3(0)": 0.94}, {"member": "monolayer 1H-MoS₂", "note": "There is no barrier to give, as the learned potential found no way on which the gas came through whole and left the sheet's atoms in their places. DFT didn't test that."}, {"member": "monolayer InSe", "r²SCAN+rVV10": 3.47, "HSE06+D3(BJ)": 3.55, "rev-vdW-DF2": 3.24, "RPBE+D3(0)": 3.5}], "agreement": {"margin": 0.05, "all methods": {"on_each_member's_sign": {"agree": 3, "disagree": 0}, "on_each_pair's_order": {"agree": 3, "disagree": 0}}, "HSE06+D3(BJ) against r²SCAN+rVV10": {"on_each_member's_sign": {"agree": 3, "disagree": 0}, "on_each_pair's_order": {"agree": 3, "disagree": 0}, "mean_difference": 0.127, "mean_absolute_difference_as_percent_of_the_mean_size": 3.2, "mean_absolute_difference_in_changes_between_members_as_percent_of_their_mean_size": 1.0}, "rev-vdW-DF2 against r²SCAN+rVV10": {"on_each_member's_sign": {"agree": 3, "disagree": 0}, "on_each_pair's_order": {"agree": 3, "disagree": 0}, "mean_difference": -0.197, "mean_absolute_difference_as_percent_of_the_mean_size": 7.0, "mean_absolute_difference_in_changes_between_members_as_percent_of_their_mean_size": 8.5}, "RPBE+D3(0) against r²SCAN+rVV10": {"on_each_member's_sign": {"agree": 3, "disagree": 0}, "on_each_pair's_order": {"agree": 3, "disagree": 0}, "mean_difference": 0.0733, "mean_absolute_difference_as_percent_of_the_mean_size": 3.0, "mean_absolute_difference_in_changes_between_members_as_percent_of_their_mean_size": 4.7}}}, {"quantity": "the lowest unbonded minimum that was found at the opening before any hump of the way through, from above, over the free gas and the empty sheet (negative where it binds), in eV", "methods_and_checks": ["Plane-wave PAW DFT in VASP 6.6.1, on a neutral, free-standing sheet. r²SCAN+rVV10 (in TaS₂ and NbS₂, rev-vdW-DF2) relaxed the minima and paths, which the learned potential PET-MAD-S 1.6 proposed, and the other functionals are single points at its structures. Energies are static, with no zero-point terms. This kind missed four of its five marks against measurements, in r²SCAN+rVV10, one of them only for want of two rates. The barriers out of bilayer silica's cage for Ar, Kr and Xe are 1% under, 11% over and 22% over those that we infer from release temperatures on Ru (Zhong et al., Adv. Funct. Mater. 29, 1806583), so their rise from Ar to Xe is 57% too steep. Ten wells on graphene are 19% deeper in all than values scaled from graphite's, and neon's twice as deep. Three wells' heights are within 4%. Of twelve measured limits on rates through perfect sheets, ten are met, and for two we have no rate. We found no measured barrier for a known vacancy, boundary or hole, so those are unchecked. The search can miss a lower path or minimum. Eight random cases were searched again, harder and from another seed: seven gave the same within 2 meV, and one a top 16% higher. In cells 1.8 times as large, three cases on graphene and h-BN had tops and wells within 7%. The other functionals are at the main one's lattice constant, so part of their spread is strain. In graphene and h-BN, RPBE gains about 0.8 eV for each Å by which the sheet's bonds lengthen in all, which can be most of a low barrier, and rev-vdW-DF2 a third of that. On the chalcogenides that turns the relaxations' noise into up to 0.01 eV, or all of helium's well. "], "members": [{"member": "graphene", "r²SCAN+rVV10": -0.121, "HSE06+D3(BJ)": -0.122, "rev-vdW-DF2": -0.117, "RPBE+D3(0)": -0.118}, {"member": "hexagonal bilayer SiO₂", "r²SCAN+rVV10": -0.113, "HSE06+D3(BJ)": -0.118, "rev-vdW-DF2": -0.107, "RPBE+D3(0)": -0.115}, {"member": "monolayer 1H-MoS₂", "r²SCAN+rVV10": -0.091, "HSE06+D3(BJ)": -0.141, "rev-vdW-DF2": -0.091, "RPBE+D3(0)": -0.11}, {"member": "monolayer InSe", "r²SCAN+rVV10": -0.079, "HSE06+D3(BJ)": -0.123, "rev-vdW-DF2": -0.078, "RPBE+D3(0)": -0.093}], "agreement": {"margin": 0.02, "all methods": {"on_each_member's_sign": {"agree": 4, "disagree": 0}, "on_each_pair's_order": {"agree": 0, "disagree": 1, "too_close_to_tell": 5}}, "HSE06+D3(BJ) against r²SCAN+rVV10": {"on_each_member's_sign": {"agree": 4, "disagree": 0}, "on_each_pair's_order": {"agree": 0, "disagree": 1, "too_close_to_tell": 5}, "mean_difference": -0.025, "mean_absolute_difference_as_percent_of_the_mean_size": 24.8, "mean_absolute_difference_in_changes_between_members_as_percent_of_their_mean_size": 125.7}, "rev-vdW-DF2 against r²SCAN+rVV10": {"on_each_member's_sign": {"agree": 4, "disagree": 0}, "on_each_pair's_order": {"agree": 3, "disagree": 0, "too_close_to_tell": 3}, "mean_difference": 0.00275, "mean_absolute_difference_as_percent_of_the_mean_size": 2.7, "mean_absolute_difference_in_changes_between_members_as_percent_of_their_mean_size": 14.2}, "RPBE+D3(0) against r²SCAN+rVV10": {"on_each_member's_sign": {"agree": 4, "disagree": 0}, "on_each_pair's_order": {"agree": 2, "disagree": 0, "too_close_to_tell": 4}, "mean_difference": -0.008, "mean_absolute_difference_as_percent_of_the_mean_size": 9.4, "mean_absolute_difference_in_changes_between_members_as_percent_of_their_mean_size": 52.7}}}]}